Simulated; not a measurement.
{"material": "amorphous Si₈₂B₁₁Al₇ oxide", "family": "silicate glasses and oxynitrides", "design": {"base": "Si", "second": "B", "second_percent": 11, "third": "Al", "third_percent": 7, "fourth": null, "fourth_percent": 0, "nitrogen": 0}, "nominal_atomic_percent": {"Al": 2.41, "B": 3.78, "O": 65.64, "Si": 28.18}, "method": "One cell of this glass, which learned potentials quenched from the melt and DFT then relaxed. One cell's values scatter about the glass's. Springs kept the hot anions from pairing. So fast a quench leaves more disorder than a real glass has, and the composition may really crystallise or unmix. VASP then calculated the cells in r²SCAN+rVV10 at one k-point, without spin. A cell counts as relaxed if no force is over 0.15 eV/Å. A learned potential proposes how the ions follow a strain or a field, and directions in which it slides are pinned. That can leave one cell's modulus a fifth too high. The moduli are Voigt's averages, an upper bound. Neighbours are counted within 1.32 times the cation's usual distance to its three nearest anions, and their means are over the cations. The mean bond length averages each kind of bond's median. The formation energy is from the elements' crystals and molecules, whose runs had their own cutoff and k-meshes, with no correction. The electrons' responses are plain r²SCAN's. The spectrum is of independent electrons on a finer mesh, with the empty bands raised by HSE06's shift. Tauc's line is fitted where α is 30,000 to 200,000 per cm, and no gap is given where it ends well below the cells' lowest transitions. The index is at 633 nm, from ε∞ in a finite field, with that spectrum's dispersion.", "check_against_measurements": {"summary": "Against measurements on dense films and bulk glasses of oxides and oxynitrides, this method's mean error, and its root-mean-square error in a change, were: density 1% low and 5% (45 cases); Young's modulus 18% low and 21% (29 cases); index 1% high and 3% (34 cases); dielectric constant κ 3% low and 37% (76 cases); Tauc gap 13% low and 23% (31 cases, and 1 with no value). Over amorphous materials of all sorts, they were 1% high and 2% for 50 bond lengths, and 1% high and 13% for 53 coordination numbers. No formation energy or thermal conductivity was compared.", "properties": {"density": {"bar": "met", "least_change_taken_as_resolved": "12%"}, "Young's modulus": {"bar": "missed, with an error in a change of 21% (23% among films), against a bar of 11% and 64% for predicting no change", "least_change_taken_as_resolved": "26%"}, "refractive index": {"bar": "missed, with an error in a change of 4.1% among films, against a bar of 3.5% and 19% for predicting no change", "least_change_taken_as_resolved": "7%"}, "dielectric constant κ": {"bar": "missed, with an error in a change of 37% (45% among films), against a bar of 15% and 90% for predicting no change", "least_change_taken_as_resolved": "57%"}, "Tauc gap": {"bar": "missed, with an error in a change of 23%, against a bar of 9% and 39% for predicting no change", "least_change_taken_as_resolved": "26%"}, "mean bond length": {"bar": "missed, with an error in a change of 2.7% among films, against a bar of 2% and 22% for predicting no change", "least_change_taken_as_resolved": "4%"}, "mean coordination number": {"bar": "missed, with an error in a change of 13% (15% among films), against a bar of 10% and 69% for predicting no change", "least_change_taken_as_resolved": "17%"}}}, "atoms_in_the_cell": {"Al": 2, "B": 4, "O": 65, "Si": 28}, "density_g_per_cm3": 2.26, "youngs_modulus_gpa": 72.297, "mean_coordination": 3.882, "mean_bond_length_angstrom": 1.604, "formation_energy_ev_per_atom": -2.94, "static_dielectric_constant": 3.889, "refractive_index": 1.479, "tauc_gap_ev": 7.87, "bulk_modulus_gpa": 43.638, "shear_modulus_gpa": 29.536, "electronic_dielectric_constant": 2.165, "hse06_gap_between_levels_at_gamma_ev": 7.082, "failures": [], "structure_from_the_learned_potential": {"cubic_cell_side_angstrom": 11.241, "positions_angstrom": {"Al": [[2.165, 8.671, 4.666], [11.2, 7.413, 1.378]], "B": [[10.097, 11.11, 10.665], [2.929, 0.254, 5.033], [5.479, 4.165, 5.543], [2.167, 3.421, 6.643]], "O": [[3.024, 10.139, 5.475], [8.82, 10.614, 10.774], [10.857, 2.371, 4.887], [10.367, 1.212, 10.627], [8.723, 2.934, 3.25], [3.71, 1.517, 9.669], [2.286, 6.547, 8.268], [6.5, 4.29, 6.429], [1.461, 4.322, 7.34], [5.956, 5.966, 1.139], [1.163, 1.637, 9.015], [3.102, 6.818, 1.432], [6.613, 8.917, 10.832], [8.55, 2.672, 5.891], [8.098, 9.534, 3.704], [4.548, 5.144, 5.551], [6.583, 5.067, 9.938], [3.494, 8.656, 7.523], [9.751, 8.059, 7.012], [3.543, 2.468, 2.04], [3.01, 2.582, 7.334], [5.37, 3.019, 4.777], [4.645, 10.288, 9.903], [6.484, 0.463, 4.398], [1.11, 2.603, 2.866], [1.484, 2.042, 0.366], [0.335, 6.413, 6.245], [11.126, 10.197, 10.588], [9.111, 0.589, 4.291], [6.299, 1.705, 6.758], [6.827, 4.758, 3.311], [11.08, 5.822, 8.735], [6.246, 2.304, 2.325], [1.742, 0.722, 4.619], [4.269, 7.707, 9.819], [3.085, 7.3, 5.137], [9.907, 8.339, 2.04], [7.248, 10.451, 8.743], [0.087, 3.735, 10.302], [7.897, 3.394, 8.349], [5.174, 6.781, 3.576], [3.008, 5.231, 3.485], [2.019, 3.253, 5.303], [1.41, 8.68, 0.83], [9.106, 4.943, 10.151], [0.829, 6.534, 2.601], [7.659, 7.198, 2.749], [4.053, 0.957, 5.214], [2.89, 0.01, 7.747], [1.962, 4.466, 1.229], [8.177, 6.052, 7.984], [2.448, 10.89, 11.09], [2.665, 9.049, 3.044], [0.54, 8.78, 5.247], [8.686, 8.311, 9.371], [4.859, 0.826, 0.61], [7.643, 3.985, 0.981], [4.228, 9.014, 0.871], [1.847, 8.815, 9.518], [11.035, 6.32, 0.057], [7.891, 10.494, 6.179], [5.346, 10.329, 6.862], [5.169, 3.529, 0.28], [7.09, 8.3, 7.288], [9.617, 7.443, 4.521]], "Si": [[8.467, 7.636, 7.892], [8.865, 8.152, 3.253], [1.139, 2.246, 4.416], [10.692, 7.695, 5.721], [1.392, 9.713, 10.763], [5.0, 8.894, 10.682], [5.58, 1.487, 5.284], [2.049, 2.904, 1.602], [7.398, 3.462, 2.503], [2.671, 1.471, 8.44], [10.687, 5.231, 10.192], [6.339, 4.667, 0.235], [6.403, 6.218, 2.697], [4.977, 2.289, 1.315], [0.975, 5.828, 7.606], [2.975, 7.874, 8.824], [7.94, 4.869, 9.064], [7.859, 9.572, 9.977], [2.163, 5.735, 2.21], [9.302, 2.164, 4.564], [7.335, 2.982, 6.895], [0.434, 2.176, 10.38], [2.931, 8.403, 1.632], [3.912, 0.268, 10.674], [7.878, 10.847, 4.602], [3.936, 6.152, 4.453], [6.867, 9.909, 7.268], [3.762, 10.119, 7.001]]}}, "structure_relaxed_by_dft": {"cubic_cell_side_angstrom": 11.222, "positions_angstrom": {"Al": [[2.157, 8.667, 4.664], [11.193, 7.408, 1.378]], "B": [[10.08, 11.092, 10.652], [2.922, 0.251, 5.016], [5.467, 4.164, 5.548], [2.173, 3.414, 6.624]], "O": [[3.012, 10.118, 5.468], [8.804, 10.592, 10.772], [10.847, 2.372, 4.895], [10.349, 1.214, 10.612], [8.714, 2.949, 3.256], [3.718, 1.516, 9.648], [2.289, 6.516, 8.246], [6.492, 4.283, 6.434], [1.448, 4.302, 7.317], [5.926, 5.967, 1.138], [1.164, 1.639, 8.993], [3.1, 6.814, 1.43], [6.607, 8.893, 10.825], [8.526, 2.654, 5.888], [8.086, 9.52, 3.693], [4.536, 5.143, 5.555], [6.56, 5.067, 9.919], [3.484, 8.639, 7.513], [9.729, 8.046, 6.986], [3.538, 2.45, 2.047], [3.022, 2.58, 7.317], [5.361, 3.018, 4.777], [4.64, 10.258, 9.873], [6.472, 0.466, 4.391], [1.096, 2.615, 2.853], [1.492, 2.038, 0.356], [0.332, 6.398, 6.224], [11.108, 10.179, 10.566], [9.101, 0.594, 4.272], [6.272, 1.699, 6.766], [6.799, 4.754, 3.31], [11.056, 5.816, 8.714], [6.245, 2.293, 2.327], [1.739, 0.72, 4.588], [4.271, 7.675, 9.805], [3.058, 7.286, 5.132], [9.891, 8.331, 2.022], [7.236, 10.428, 8.733], [0.079, 3.733, 10.282], [7.891, 3.386, 8.352], [5.157, 6.785, 3.58], [3.011, 5.218, 3.478], [2.035, 3.245, 5.281], [1.404, 8.666, 0.838], [9.085, 4.961, 10.146], [0.832, 6.525, 2.604], [7.641, 7.185, 2.738], [4.046, 0.947, 5.209], [2.88, 0.009, 7.737], [1.972, 4.46, 1.219], [8.163, 6.036, 7.964], [2.448, 10.866, 11.059], [2.66, 9.048, 3.046], [0.533, 8.776, 5.241], [8.676, 8.294, 9.351], [4.857, 0.81, 0.612], [7.624, 3.993, 0.98], [4.22, 9.009, 0.87], [1.846, 8.776, 9.509], [11.038, 6.314, 0.06], [7.883, 10.486, 6.168], [5.335, 10.311, 6.847], [5.153, 3.518, 0.289], [7.073, 8.285, 7.271], [9.605, 7.424, 4.496]], "Si": [[8.45, 7.62, 7.871], [8.848, 8.139, 3.234], [1.141, 2.248, 4.4], [10.672, 7.68, 5.701], [1.388, 9.689, 10.742], [4.995, 8.868, 10.665], [5.566, 1.485, 5.282], [2.05, 2.898, 1.594], [7.385, 3.462, 2.503], [2.674, 1.474, 8.423], [10.669, 5.232, 10.174], [6.313, 4.665, 0.235], [6.379, 6.214, 2.695], [4.973, 2.272, 1.322], [0.972, 5.808, 7.586], [2.977, 7.841, 8.808], [7.923, 4.866, 9.056], [7.849, 9.552, 9.969], [2.166, 5.725, 2.205], [9.294, 2.167, 4.562], [7.32, 2.969, 6.902], [0.433, 2.176, 10.357], [2.926, 8.397, 1.635], [3.915, 0.261, 10.648], [7.867, 10.834, 4.589], [3.924, 6.145, 4.455], [6.855, 9.897, 7.253], [3.752, 10.101, 6.992]]}}, "run_times": ["melt and quench on the learned potential PET-MAD-S 1.6 (with VASP's single points, to correct its pressure), 6 runs (99 atoms): 3,811 to 8,782 s each on 4 vCPUs (AMD EPYC, Intel Xeon).", "r²SCAN+rVV10 relaxation in VASP, 6 runs (99 atoms): 194 to 1,673 s each on 16 vCPUs (AMD EPYC, Intel Xeon).", "r²SCAN response to a field in VASP, 4 runs (99 atoms): 1,489 to 2,009 s each on 16 vCPUs (AMD EPYC).", "r²SCAN+rVV10 force constants in VASP, 4 runs (99 atoms): 499 to 813 s each on 16 vCPUs (AMD EPYC).", "r²SCAN+rVV10 elastic constants in VASP, 6 runs (99 atoms): 517 to 2,371 s each on 16 vCPUs (AMD EPYC, Intel Xeon).", "HSE06 levels in VASP, 4 runs (99 atoms): 112 to 212 s each on 16 vCPUs (AMD EPYC).", "r²SCAN optical spectrum in VASP, 4 runs (99 atoms): 604 to 718 s each on 16 vCPUs (AMD EPYC).", "r²SCAN response to a field in VASP (again, by damped steps, as the Born charges had missed their sum rule), 2 runs (99 atoms): 943 to 2,030 s each on 16 vCPUs (AMD EPYC, Intel Xeon)."]}